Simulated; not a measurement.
{"series": "The ions of M(NtBu)F3, in the gas", "what_changes": "the central atom, M", "about": "These values are gathered from the members' own records, and the series may have further members that aren't given here. A pair of members is compared in the methods that have both. The methods disagree on it if two put it in opposite orders, each by more than any stated margin, and it's otherwise too close to tell if one is within that margin. Signs are counted likewise. A percentage is null where the mean size is within the margin. Agreement between methods doesn't show that they're right.", "quantities": [{"quantity": "the vertical ionisation energy, in eV", "methods_and_checks": ["Single points in PySCF, in a triple-zeta basis with diffuse functions (quadruple zeta for CCSD(T)), on ωB97X-D3(BJ) structures, with a shared spin–orbit shift and, unless the value is vertical, zero-point energy. A member may never have been made. The check that follows covers only the members that are marked as within it. On 24 measured vertical ionisation energies of transition metals' compounds (d⁰ and d¹⁰ halides and oxides, metallocenes and two carbonyls), ωB97M-V is off by a mean of 0.22 eV (2.3%), which passes the limit of 5% that was set beforehand, as do its trends."], "members": [{"member": "V(NtBu)F3", "note": "The double hybrid lies 1.40 eV outside the other functionals' range for this value. Either side may be wrong, as where one determinant describes a species badly. In the reference determinant of B2GP-PLYP-D3(BJ), V(NtBu)F3⁺ at the neutral's structure is a mixture of spins (⟨S²⟩ is 1.23, against 0.75 for a pure doublet), which makes B2GP-PLYP-D3(BJ) less sure.", "ωB97M-V": 10.63, "PBE0-D3(BJ)": 10.41, "r²SCAN-D4": 10.12, "B2GP-PLYP-D3(BJ)": 12.03}, {"member": "Nb(NtBu)F3", "ωB97M-V": 10.02, "PBE0-D3(BJ)": 9.85, "r²SCAN-D4": 9.64, "B2GP-PLYP-D3(BJ)": 10.28}, {"member": "Ta(NtBu)F3", "ωB97M-V": 9.72, "PBE0-D3(BJ)": 9.56, "r²SCAN-D4": 9.4, "B2GP-PLYP-D3(BJ)": 9.93}], "agreement": {"margin": 0.05, "all methods": {"on_each_member's_sign": {"agree": 3, "disagree": 0}, "on_each_pair's_order": {"agree": 3, "disagree": 0}}, "PBE0-D3(BJ) against ωB97M-V": {"on_each_member's_sign": {"agree": 3, "disagree": 0}, "on_each_pair's_order": {"agree": 3, "disagree": 0}, "mean_difference": -0.183, "mean_absolute_difference_as_percent_of_the_mean_size": 1.8, "mean_absolute_difference_in_changes_between_members_as_percent_of_their_mean_size": 6.6}, "r²SCAN-D4 against ωB97M-V": {"on_each_member's_sign": {"agree": 3, "disagree": 0}, "on_each_pair's_order": {"agree": 3, "disagree": 0}, "mean_difference": -0.403, "mean_absolute_difference_as_percent_of_the_mean_size": 4.0, "mean_absolute_difference_in_changes_between_members_as_percent_of_their_mean_size": 20.9}, "B2GP-PLYP-D3(BJ) against ωB97M-V": {"on_each_member's_sign": {"agree": 3, "disagree": 0}, "on_each_pair's_order": {"agree": 3, "disagree": 0}, "mean_difference": 0.623, "mean_absolute_difference_as_percent_of_the_mean_size": 6.2, "mean_absolute_difference_in_changes_between_members_as_percent_of_their_mean_size": 130.8}}}, {"quantity": "the adiabatic ionisation energy, in eV", "methods_and_checks": ["Single points in PySCF, in a triple-zeta basis with diffuse functions (quadruple zeta for CCSD(T)), on ωB97X-D3(BJ) structures, with a shared spin–orbit shift and, unless the value is vertical, zero-point energy. A member may never have been made. Each ion has the lowest form that any start reached. Other isomers weren't searched for, and may lie lower. The check that follows covers only the members that are marked as within it. On 23 measured adiabatic ionisation energies of transition metals' compounds (small oxides, carbonyls, Cp compounds and three monofluorides), ωB97M-V is off by a mean of 0.22 eV (2.9%), which passes the limit of 5% that was set beforehand, as do its trends."], "members": [{"member": "V(NtBu)F3", "note": "In ωB97M-V the form found of V(NtBu)F3⁺ lies 0.59 eV above VF3 and NtBu⁺ (rearranged), so it's at best metastable, and a loose complex of those would be lower. The double hybrid lies 1.37 eV outside the other functionals' range for this value. Either side may be wrong, as where one determinant describes a species badly. In ωB97M-V, V(NtBu)F3⁺ is a mixture of spins (⟨S²⟩ is 1.25, against 0.75 for a pure doublet), and no energy is corrected for that.", "ωB97M-V": 9.95, "PBE0-D3(BJ)": 9.77, "r²SCAN-D4": 9.55, "B2GP-PLYP-D3(BJ)": 11.32}, {"member": "Nb(NtBu)F3", "ωB97M-V": 9.39, "PBE0-D3(BJ)": 9.21, "r²SCAN-D4": 9.04, "B2GP-PLYP-D3(BJ)": 9.6}, {"member": "Ta(NtBu)F3", "ωB97M-V": 9.14, "PBE0-D3(BJ)": 8.98, "r²SCAN-D4": 8.84, "B2GP-PLYP-D3(BJ)": 9.32}], "agreement": {"margin": 0.05, "all methods": {"on_each_member's_sign": {"agree": 3, "disagree": 0}, "on_each_pair's_order": {"agree": 3, "disagree": 0}}, "PBE0-D3(BJ) against ωB97M-V": {"on_each_member's_sign": {"agree": 3, "disagree": 0}, "on_each_pair's_order": {"agree": 3, "disagree": 0}, "mean_difference": -0.173, "mean_absolute_difference_as_percent_of_the_mean_size": 1.8, "mean_absolute_difference_in_changes_between_members_as_percent_of_their_mean_size": 2.5}, "r²SCAN-D4 against ωB97M-V": {"on_each_member's_sign": {"agree": 3, "disagree": 0}, "on_each_pair's_order": {"agree": 3, "disagree": 0}, "mean_difference": -0.35, "mean_absolute_difference_as_percent_of_the_mean_size": 3.7, "mean_absolute_difference_in_changes_between_members_as_percent_of_their_mean_size": 12.3}, "B2GP-PLYP-D3(BJ) against ωB97M-V": {"on_each_member's_sign": {"agree": 3, "disagree": 0}, "on_each_pair's_order": {"agree": 3, "disagree": 0}, "mean_difference": 0.587, "mean_absolute_difference_as_percent_of_the_mean_size": 6.2, "mean_absolute_difference_in_changes_between_members_as_percent_of_their_mean_size": 146.9}}}, {"quantity": "the adiabatic electron affinity, in eV", "methods_and_checks": ["Single points in PySCF, in a triple-zeta basis with diffuse functions (quadruple zeta for CCSD(T)), on ωB97X-D3(BJ) structures, with a shared spin–orbit shift and, unless the value is vertical, zero-point energy. A member may never have been made. Each ion has the lowest form that any start reached. Other isomers weren't searched for, and may lie lower. The check that follows covers only the members that are marked as within it. On 36 measured adiabatic electron affinities of transition metals' compounds (mostly oxides and carbonyls, with only two halides), ωB97M-V is off by a mean of 0.20 eV (9.8%), which passes the limit of 12% that was set beforehand, as do its trends."], "members": [{"member": "V(NtBu)F3", "ωB97M-V": 2.21, "PBE0-D3(BJ)": 1.98, "r²SCAN-D4": 1.58, "B2GP-PLYP-D3(BJ)": 1.26}, {"member": "Nb(NtBu)F3", "ωB97M-V": 0.88, "PBE0-D3(BJ)": 0.78, "r²SCAN-D4": 0.76, "B2GP-PLYP-D3(BJ)": 0.67}, {"member": "Ta(NtBu)F3", "ωB97M-V": 0.69, "PBE0-D3(BJ)": 0.62, "r²SCAN-D4": 0.64, "B2GP-PLYP-D3(BJ)": 0.55}], "agreement": {"margin": 0.05, "all methods": {"on_each_member's_sign": {"agree": 3, "disagree": 0}, "on_each_pair's_order": {"agree": 3, "disagree": 0}}, "PBE0-D3(BJ) against ωB97M-V": {"on_each_member's_sign": {"agree": 3, "disagree": 0}, "on_each_pair's_order": {"agree": 3, "disagree": 0}, "mean_difference": -0.133, "mean_absolute_difference_as_percent_of_the_mean_size": 10.6, "mean_absolute_difference_in_changes_between_members_as_percent_of_their_mean_size": 10.5}, "r²SCAN-D4 against ωB97M-V": {"on_each_member's_sign": {"agree": 3, "disagree": 0}, "on_each_pair's_order": {"agree": 3, "disagree": 0}, "mean_difference": -0.267, "mean_absolute_difference_as_percent_of_the_mean_size": 21.2, "mean_absolute_difference_in_changes_between_members_as_percent_of_their_mean_size": 38.2}, "B2GP-PLYP-D3(BJ) against ωB97M-V": {"on_each_member's_sign": {"agree": 3, "disagree": 0}, "on_each_pair's_order": {"agree": 3, "disagree": 0}, "mean_difference": -0.433, "mean_absolute_difference_as_percent_of_the_mean_size": 34.4, "mean_absolute_difference_in_changes_between_members_as_percent_of_their_mean_size": 53.3}}}, {"quantity": "the peak of the total cross section for ionisation by electrons, in Å²", "methods_and_checks": ["The binary-encounter-Bethe (BEB) model, on PySCF's Hartree–Fock orbitals with its threshold moved to DFT's ionisation energy, or on G₀W₀'s levels from ωB97X-D3(BJ). Both have core potentials beyond Ne. On 1 measured peak cross section of a transition metal's compound, BEB on Hartree–Fock's levels is off by 0.30 Å² (2.0%), but that is too few to judge."], "members": [{"member": "V(NtBu)F3", "BEB on Hartree–Fock's levels": 16.6, "BEB on G₀W₀'s levels": 19.3}, {"member": "Nb(NtBu)F3", "BEB on Hartree–Fock's levels": 18.0, "BEB on G₀W₀'s levels": 20.6}, {"member": "Ta(NtBu)F3", "BEB on Hartree–Fock's levels": 18.2, "BEB on G₀W₀'s levels": 20.8}], "agreement": {"BEB on G₀W₀'s levels against BEB on Hartree–Fock's levels": {"on_each_member's_sign": {"agree": 3, "disagree": 0}, "on_each_pair's_order": {"agree": 3, "disagree": 0}, "mean_difference": 2.63, "mean_absolute_difference_as_percent_of_the_mean_size": 15.0, "mean_absolute_difference_in_changes_between_members_as_percent_of_their_mean_size": 6.2}}}, {"quantity": "the mean static electronic polarisability, in Å³", "methods_and_checks": ["ωB97M-V without its VV10 term, in PySCF, with all electrons in x2c-TZVPPall and diffuse functions. The polarisability is the electronic part alone, from the dipole in small static fields. The check that follows covers only the members that are marked as within it. On 16 measured polarisabilities (of hydrides, halides, three metallocenes and OsO4), ωB97M-V is off by a mean of 0.31 Å³ (3.6%), which passes the limit of 6% that was set beforehand, as do its trends."], "members": [{"member": "V(NtBu)F3", "ωB97M-V": 13.8}, {"member": "Nb(NtBu)F3", "ωB97M-V": 14.4}, {"member": "Ta(NtBu)F3", "ωB97M-V": 14.4}]}]}